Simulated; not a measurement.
{"film": "organosilicate glass (SiCOH) with one methyl group to three Si", "guest": "Au", "method": "Plane-wave PAW DFT in our DFT code, at Γ, in fixed periodic cells with one added atom of the guest. Many starts were proposed by a learned potential, and r²SCAN found every structure here, with a cutoff of 330 eV, coarse grids and a held total spin. Energies are single points at those structures, with a free spin and the program's search for lower electronic states, in r²SCAN, r²SCAN+rVV10 and PBEsol at 570 eV, and in HSE06 and DD-PBE0 at 510 eV. (The cutoffs are smooth, and the program's warnings quote their upper ends, 10% higher.) Another method may prefer another site, spin or path than r²SCAN's. DD-PBE0 is PBE0 with 1/ε∞ of exact exchange, here 0.48. A full shell with a wide gap was tested for a magnetic state only in r²SCAN. There is no spin–orbit coupling, and no thermal or zero-point term. A cell's highest filled and lowest empty Kohn–Sham levels are given where they lie at the guest, shifted for its images, which can put them outside the gap.", "cells": "The film is modelled by 5 periodic cells, with no surface, which were chosen from 12 for a low energy and a wide gap. Each was built from chosen groups, with no dangling bond, by Wooten, Winer and Weaire's bond switching on our own rough springs, at a chosen 1.72 g/cm³, so its chemistry is assumed, and a deposited film has more defects. The learned potential PET-MAD-S 1.6 then relaxed each, with or without a brief anneal, and kept whichever of 60 or more local disturbances lowered it, and r²SCAN+rVV10 relaxed it to zero stress. This record uses 3 of them.", "check_against_measurements": "We found no measured energy of solution or charge level to check these against. Ten ions' bonds in silica, two silicate glasses and As₂Se₃ were a mean of 3.7% from those in X-ray absorption, and mostly too long, which missed our mark of 3%. The measured ions have compensating charges nearby, which these lack, and six are in a glass of another composition.", "known_errors": "Cells scatter by a median 0.14 eV, and in 10 trials another seed's first search moved the stablest energy by a mean of 0.15 eV (each about 6% of a typical one), and at worst by 0.65 eV. In cells four times as large, 9 energies at charge +1 moved by a mean of 0.02 eV (about 1%), 16 at +2 by 0.10 eV (2%), and 10 at higher charges by 0.25 eV (5%), and at worst by 0.53 eV. About a tenth of charged sites have a potential that is centred away from the guest, and can be further off. VASP's r²SCAN, at the same structures, differed from 21 energies of solution by a mean of 0.04 eV (1.5%). A search twice as hard found a site over 0.1 eV lower for 16 of 81 charges, and ended that much higher for 3. Real films have rarer and deeper sites, and other defects, than a few small cells do, and their density may differ.", "film_alone": {"atoms_in_a_cell": {"Si": 30, "C": 10, "O": 55, "H": 30}, "density_g_per_cm3": 1.79, "r²SCAN_permittivity_at_Γ_as_a_median_of_three_cells": {"static": 3.27, "optical": 2.07}, "gap_at_Γ_eV": {"r²SCAN": 6.36, "r²SCAN+rVV10": 6.22, "PBEsol": 5.68, "HSE06": 7.25, "DD-PBE0": 10.12}}, "definitions": "An energy of solution is that of moving one atom from its own crystal (fcc Au, relaxed in each semilocal method on a dense mesh), or from the vacuum, to the lowest site found in a cell. Any electrons go to or from the middle of that method's gap. A real contact sets another Fermi level, and each eV higher adds the charge × 1 eV, so a negative energy needn't mean that the metal dissolves. A charge is the whole cell's, and needn't be the guest's oxidation state. Its images are corrected by Kumagai and Oba's scheme. Charges from −1 to +2 were tried. A learned potential relaxed over 100 starts in a cell, in its voids and its bonds, and at each charge r²SCAN relaxed the lowest few and some others. The guest replaces no atom, so a slow reaction with the film could end lower. A charge has values only if r²SCAN leaves no loose electron, hole or spin in the film in at least half of the cells, though the film's own bonds may take up or give a pair of electrons. A level under 0 or over the gap lies in a band. Two of the film's atoms count as bonded up to 0.33 Å over their covalent radii's sum, unless both are Si, Ge, B or P and they share two or more N, O or C neighbours. A bond is listed as broken or made only if their distance also changes by over 0.5 Å, and a metal's contacts with metals, Si or Ge aren't listed.", "stablest_charge_at_mid-gap": {"r²SCAN": "+1", "r²SCAN+rVV10": "+1", "PBEsol": "+1", "HSE06": "+1", "DD-PBE0": "+1"}, "its_mean_energy_of_solution_eV": {"from_its_crystal": {"r²SCAN": 2.91, "r²SCAN+rVV10": 2.89, "PBEsol": 2.97}, "from_the_free_atom": {"r²SCAN": -0.52, "r²SCAN+rVV10": -0.93, "PBEsol": -0.76, "HSE06": -0.18, "DD-PBE0": -0.3}}, "references'_moments_μB": {"the_free_atom": 1.0}, "mean_charge_levels_over_the_valence_edge_eV": {"r²SCAN": {"+2/+1": -0.54, "+1/0": 3.25, "0/−1": 3.69}, "r²SCAN+rVV10": {"+2/+1": -0.54, "+1/0": 3.29, "0/−1": 3.69}, "PBEsol": {"+2/+1": -0.77, "+1/−1": 3.14}, "HSE06": {"+2/+1": 0.27, "+1/0": 3.82, "0/−1": 4.5}, "DD-PBE0": {"+2/+1": 2.02, "+1/0": 5.52, "0/−1": 6.37}}, "methods_agree_on": {"the_stablest_charge": true, "the_sign_from_its_crystal": true, "the_sign_from_the_free_atom": true}, "by_charge": {"−1": {"mean_from_its_crystal_eV": {"r²SCAN": 3.49, "r²SCAN+rVV10": 3.65, "PBEsol": 3.56}, "mean_from_the_free_atom_eV": {"r²SCAN": 0.06, "r²SCAN+rVV10": -0.17, "PBEsol": -0.17, "HSE06": 0.9, "DD-PBE0": 1.48}, "r²SCAN_lowest_sites": {"cell 1": {"from_its_crystal_eV": 3.42, "charge_correction_in_that_eV": 0.55, "film's_bonds_changed": {"broken": {"C–H": 1}}, "neighbours_Å": "H 1.61, C 2.13", "guest's_Bader_charge_e": -0.12, "cell's_moment_μB": 0, "highest_filled_level": {"over_the_film's_valence_edge_eV": 3.74, "share_on_the_guest": 0.27}, "atoms_within_3.6_Å_of_the_guest_xyz": "H -0.64 -1.41 0.45; C 0.89 1.87 -0.51; H 0.70 2.56 0.32; H 1.97 1.72 -0.59; H 1.93 -1.96 1.07; H 1.50 -0.09 2.61; H -3.01 -0.68 -0.22; Si 0.18 2.45 -2.05; O 0.40 1.37 -3.26"}, "cell 2": {"from_its_crystal_eV": 3.48, "charge_correction_in_that_eV": 0.55, "film's_bonds_changed": {"broken": {"C–H": 1}}, "neighbours_Å": "H 1.61, C 2.13", "guest's_Bader_charge_e": -0.13, "cell's_moment_μB": 0, "highest_filled_level": {"over_the_film's_valence_edge_eV": 3.68, "share_on_the_guest": 0.12}, "atoms_within_3.6_Å_of_the_guest_xyz": "H 1.13 0.83 -0.80; C -1.43 -1.15 1.08; H -1.28 -1.02 2.16; H -2.46 -0.86 0.83; H 0.09 2.22 -1.95; H -0.43 -0.88 -2.83; Si -1.11 -2.84 0.58; H 2.13 2.13 0.75; H 0.47 0.38 3.08; O 0.47 -3.23 0.39; H -2.47 1.04 2.38"}, "cell 3": {"from_its_crystal_eV": 3.56, "charge_correction_in_that_eV": 0.55, "film's_bonds_changed": {"broken": {"C–H": 1}}, "neighbours_Å": "H 1.61, C 2.14", "guest's_Bader_charge_e": -0.12, "cell's_moment_μB": 0, "highest_filled_level": {"over_the_film's_valence_edge_eV": 3.85, "share_on_the_guest": 0.27}, "atoms_within_3.6_Å_of_the_guest_xyz": "H 1.42 0.06 -0.75; C -1.90 -0.06 0.98; H -2.56 -0.78 0.48; H -1.83 -0.33 2.04; H 0.32 0.25 2.72; H 1.80 -2.13 -0.04; Si -2.49 1.61 0.70; H 2.71 -0.07 1.80; O -1.48 2.79 1.21; O -2.80 1.85 -0.92"}}}, "0": {"mean_from_its_crystal_eV": {"r²SCAN": 2.97, "r²SCAN+rVV10": 3.07, "PBEsol": 3.29}, "mean_from_the_free_atom_eV": {"r²SCAN": -0.46, "r²SCAN+rVV10": -0.75, "PBEsol": -0.44, "HSE06": 0.02, "DD-PBE0": 0.16}, "r²SCAN_lowest_sites": {"cell 1": {"from_its_crystal_eV": 3.03, "film's_bonds_changed": "none", "neighbours_Å": "none (the nearest is H at 2.75)", "guest's_Bader_charge_e": 0.02, "cell's_moment_μB": 1.0, "guest's_Hirshfeld_moment_μB": 0.75, "highest_filled_level": {"over_the_film's_valence_edge_eV": 2.05, "share_on_the_guest": 0.67}, "lowest_empty_level": {"over_the_film's_valence_edge_eV": 3.15, "share_on_the_guest": 0.67}, "atoms_within_3.6_Å_of_the_guest_xyz": "H 1.09 2.10 -1.40; H -2.42 0.43 -1.38; H 2.80 -0.86 0.00; H 2.39 0.91 1.62; O -2.42 0.90 1.58; O 0.76 -3.12 0.03; O -0.29 1.08 3.06; O -1.83 -2.72 0.62"}, "cell 2": {"from_its_crystal_eV": 3.04, "film's_bonds_changed": "none", "neighbours_Å": "none (the nearest is H at 2.64)", "guest's_Bader_charge_e": 0.01, "cell's_moment_μB": 1.0, "guest's_Hirshfeld_moment_μB": 0.75, "highest_filled_level": {"over_the_film's_valence_edge_eV": 2.24, "share_on_the_guest": 0.68}, "lowest_empty_level": {"over_the_film's_valence_edge_eV": 3.37, "share_on_the_guest": 0.67}, "atoms_within_3.6_Å_of_the_guest_xyz": "H -2.12 -0.63 -1.46; O 0.42 1.83 1.96; H 2.32 -1.91 0.04; H -0.49 -0.84 -3.15; O 2.39 0.17 2.27; H -2.85 -1.65 0.90; H 0.78 -1.98 -2.72; O -3.04 1.72 0.02; H 3.47 -0.70 -0.52"}, "cell 3": {"from_its_crystal_eV": 2.84, "film's_bonds_changed": {"broken": {"Si–C": 1}}, "neighbours_Å": "C 2.11, Si 2.31", "guest's_Bader_charge_e": -0.4, "cell's_moment_μB": 1.0, "guest's_Hirshfeld_moment_μB": 0.35, "highest_filled_level": {"over_the_film's_valence_edge_eV": 2.83, "share_on_the_guest": 0.35}, "lowest_empty_level": {"over_the_film's_valence_edge_eV": 4.1, "share_on_the_guest": 0.33}, "atoms_within_3.6_Å_of_the_guest_xyz": "C -1.50 1.04 -1.06; Si -0.39 -0.91 2.09; H -1.44 0.69 -2.09; H -2.45 0.77 -0.60; H -1.28 2.10 -0.96; O 2.81 -1.28 -0.10; O -0.96 0.33 2.97; O -1.53 -2.07 1.86; H 0.24 2.58 2.09; O 1.18 -3.00 -1.22; H 1.87 1.92 2.26; O 0.75 -1.63 3.04; H 1.51 3.08 0.98"}}}, "+1": {"mean_from_its_crystal_eV": {"r²SCAN": 2.91, "r²SCAN+rVV10": 2.89, "PBEsol": 2.97}, "mean_from_the_free_atom_eV": {"r²SCAN": -0.52, "r²SCAN+rVV10": -0.93, "PBEsol": -0.76, "HSE06": -0.18, "DD-PBE0": -0.3}, "r²SCAN_lowest_sites": {"cell 1": {"from_its_crystal_eV": 2.91, "charge_correction_in_that_eV": 0.42, "film's_bonds_changed": {"broken": {"Si–C": 1}}, "neighbours_Å": "C 2.04, Si 2.30, O 2.41, O 2.46", "guest's_Bader_charge_e": -0.05, "cell's_moment_μB": 0, "highest_filled_level": {"over_the_film's_valence_edge_eV": -0.82, "share_on_the_guest": 0.39}, "lowest_empty_level": {"over_the_film's_valence_edge_eV": 3.73, "share_on_the_guest": 0.34}, "atoms_within_3.6_Å_of_the_guest_xyz": "C 0.46 -1.99 0.08; Si 2.25 0.33 0.34; O -2.15 -0.62 -0.89; O -0.91 2.23 0.46; H -0.41 -2.41 0.59; H 0.54 -2.32 -0.95; H 1.36 -2.20 0.65; O -2.25 -0.47 1.72; O -0.34 1.04 2.72; O 2.38 1.93 0.18; O 3.00 -0.52 -0.79; Si -3.16 -0.73 0.41; Si -0.49 2.51 2.06; O 2.79 -0.14 1.79; O 0.40 1.25 -3.15; Si -1.46 -0.07 3.09; O 1.54 -1.14 -2.92; Si -2.41 -0.62 -2.52; O -1.03 -0.96 -3.27"}, "cell 2": {"from_its_crystal_eV": 3.04, "charge_correction_in_that_eV": 0.41, "film's_bonds_changed": "none", "neighbours_Å": "O 2.05, O 2.05", "guest's_Bader_charge_e": 0.55, "cell's_moment_μB": 0, "highest_filled_level": {"over_the_film's_valence_edge_eV": -0.59, "share_on_the_guest": 0.7}, "lowest_empty_level": {"over_the_film's_valence_edge_eV": 4.25, "share_on_the_guest": 0.43}, "atoms_within_3.6_Å_of_the_guest_xyz": "O 0.76 -0.44 -1.85; O -0.74 0.52 1.84; Si -1.23 2.14 1.73; Si 1.56 -1.93 -1.74; H 2.55 -1.72 0.53; Si 0.23 0.53 -3.12; O 0.05 2.95 1.19; O -0.01 2.00 -2.50; Si -0.79 -0.60 3.11; O 0.33 -2.93 -1.45; O -2.63 -2.07 0.21; O -2.45 2.22 0.73; O 2.52 0.46 2.32; C 2.87 -1.99 -0.48; O -1.54 -1.90 2.60"}, "cell 3": {"from_its_crystal_eV": 2.78, "charge_correction_in_that_eV": 0.44, "film's_bonds_changed": {"broken": {"Si–C": 1}}, "neighbours_Å": "C 2.02, O 2.24, Si 2.37", "guest's_Bader_charge_e": -0.01, "cell's_moment_μB": 0, "lowest_empty_level": {"over_the_film's_valence_edge_eV": 3.32, "share_on_the_guest": 0.35}, "atoms_within_3.6_Å_of_the_guest_xyz": "C -1.73 0.99 -0.34; O 1.95 -1.08 -0.11; Si -1.05 -0.73 1.99; H -1.68 1.17 -1.42; H -1.71 1.93 0.21; H -2.61 0.41 -0.11; Si 1.59 -2.70 -0.20; O 0.47 -2.82 -1.35; O -2.15 -1.79 1.52; O 0.09 -1.45 2.87; O -1.59 0.57 2.75; H 1.16 2.19 2.10; O 3.00 1.31 -0.30; Si 3.35 -0.19 0.24; H -0.48 2.85 2.00; O 0.98 -3.20 1.18; H 0.75 3.37 0.84"}}}, "+2": {"mean_from_its_crystal_eV": {"r²SCAN": 6.62, "r²SCAN+rVV10": 6.54, "PBEsol": 6.58}, "mean_from_the_free_atom_eV": {"r²SCAN": 3.2, "r²SCAN+rVV10": 2.72, "PBEsol": 2.85, "HSE06": 3.18, "DD-PBE0": 2.75}, "r²SCAN_lowest_sites": {"cell 1": {"from_its_crystal_eV": 6.78, "charge_correction_in_that_eV": 1.62, "film's_bonds_changed": {"broken": {"Si–C": 1}, "made": {"Si–O": 1}}, "neighbours_Å": "C 2.04, O 2.36, O 2.47", "guest's_Bader_charge_e": 0.58, "cell's_moment_μB": 1.0, "guest's_Hirshfeld_moment_μB": 0.54, "highest_filled_level": {"over_the_film's_valence_edge_eV": -1.14, "share_on_the_guest": 0.49}, "lowest_empty_level": {"over_the_film's_valence_edge_eV": -0.18, "share_on_the_guest": 0.53}, "atoms_within_3.6_Å_of_the_guest_xyz": "C 0.45 -1.98 0.21; O -0.69 2.22 0.42; O -2.21 -0.74 -0.81; H -0.44 -2.42 0.66; H 1.31 -2.03 0.88; H 0.65 -2.37 -0.78; O -0.18 0.87 2.57; O -2.35 -0.37 1.79; O 2.58 1.77 0.16; Si -0.28 2.39 2.02; O 0.37 1.09 -3.01; O 3.10 -0.72 -0.77; Si 3.24 0.34 0.39; Si -3.18 -0.89 0.51; Si -1.37 -0.14 3.08; O 1.55 -1.27 -2.83; O -1.02 -1.14 -3.16; Si -2.41 -0.76 -2.45"}, "cell 2": {"from_its_crystal_eV": 6.37, "charge_correction_in_that_eV": 1.57, "film's_bonds_changed": {"broken": {"Si–C": 1}, "made": {"Si–O": 1}}, "neighbours_Å": "C 2.02, O 2.28, O 2.43", "guest's_Bader_charge_e": 0.61, "cell's_moment_μB": 1.0, "guest's_Hirshfeld_moment_μB": 0.61, "highest_filled_level": {"over_the_film's_valence_edge_eV": -1.77, "share_on_the_guest": 0.37}, "lowest_empty_level": {"over_the_film's_valence_edge_eV": -0.66, "share_on_the_guest": 0.57}, "atoms_within_3.6_Å_of_the_guest_xyz": "C -1.37 -1.46 0.27; O 1.45 1.71 -0.41; O -0.99 1.97 -1.02; H -0.95 -2.06 1.08; H -1.44 -2.00 -0.67; H -2.31 -0.99 0.55; H 0.81 -1.19 -2.42; H 2.84 -0.97 -0.25; Si 0.39 2.87 -0.91; O -0.41 -0.02 3.33; Si 3.13 1.48 -0.40"}, "cell 3": {"from_its_crystal_eV": 6.73, "charge_correction_in_that_eV": 1.67, "film's_bonds_changed": {"broken": {"Si–C": 1}, "made": {"Si–O": 1}}, "neighbours_Å": "C 2.02, O 2.27", "guest's_Bader_charge_e": 0.61, "cell's_moment_μB": 1.0, "guest's_Hirshfeld_moment_μB": 0.6, "lowest_empty_level": {"over_the_film's_valence_edge_eV": -0.67, "share_on_the_guest": 0.58}, "atoms_within_3.6_Å_of_the_guest_xyz": "C -1.72 1.07 -0.10; O 1.69 -1.48 0.37; H -2.24 0.77 0.80; H -2.21 0.75 -1.02; H -1.46 2.13 -0.12; O 1.34 1.77 -1.58; H 0.69 2.36 1.71; O 2.88 0.82 0.25; Si 1.10 -2.99 0.69; Si 3.13 -0.70 0.77; O -0.02 -3.27 -0.44; H -0.72 1.92 2.70; H 0.88 1.27 3.10; C 0.34 2.14 2.73; Si 2.87 1.87 -0.98"}}}}, "doubts": ["Some of these results are doubtful; see the notes after them."], "notes_on_the_results": {"doubts": ["At charge +1, the cells' sites rank quite differently in DD-PBE0 than in r²SCAN, so the mean there is probably too high, and its levels unsure."]}, "run_times": ["the guest's starting places, by geometry alone, 3 runs: 12 s each on 4 vCPUs (AMD EPYC 9755).", "relaxations with a learned potential, and not DFT, 24 runs (126 atoms): 4 to 25 s each on one shared H100.", "relaxations at each charge, in r²SCAN at the searches' cutoff, in our DFT code, 3 runs (126 atoms): 86 to 114 s each on one H100.", "single points in r²SCAN, then r²SCAN+rVV10, then PBEsol, with the search for lower states, in our DFT code, 15 runs (125 to 126 atoms): 50 to 275 s each on 8 vCPUs (AMD EPYC, AMD EPYC 9755, Intel Xeon).", "single points in HSE06, then DD-PBE0, with the search for lower states, in our DFT code, 3 runs (125 atoms): 14 to 23 s each on one H200.", "single points in HSE06, then DD-PBE0, with the search for lower states, in our DFT code, 12 runs (126 atoms): 16 to 37 s each on one H100.", "relaxations of the film with the guest taken out, in r²SCAN at the searches' cutoff, in our DFT code, 3 runs (125 atoms): 385 to 522 s each on 4 vCPUs (AMD EPYC 9755).", "single points in r²SCAN, with the search for lower states, in our DFT code, 2 runs (125 atoms): 43 to 61 s each on 8 vCPUs (AMD EPYC 9755).", "the free atom in r²SCAN, in our DFT code (1 atoms): 26 s on 8 vCPUs (AMD EPYC).", "the free atom in r²SCAN+rVV10, in our DFT code (1 atoms): 33 s on 8 vCPUs (AMD EPYC).", "the free atom in PBEsol, in our DFT code (1 atoms): 16 s on 8 vCPUs (AMD EPYC).", "the free atom in HSE06, in our DFT code (1 atoms): 22 s on 8 vCPUs (AMD EPYC).", "the free atom in DD-PBE0, in our DFT code (1 atoms): 51 s on 8 vCPUs (AMD EPYC 9755).", "the guest's own crystal, relaxed in r²SCAN, in our DFT code (1 atoms): 10 s on 8 vCPUs (AMD EPYC).", "the guest's own crystal, relaxed in r²SCAN+rVV10, in our DFT code (1 atoms): 11 s on 8 vCPUs (AMD EPYC).", "the guest's own crystal, relaxed in PBEsol, in our DFT code (1 atoms): 8 s on 8 vCPUs (AMD EPYC)."]}